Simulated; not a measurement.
{"formula": "C2H6O", "space_group": "Pc", "property": "orbital make-up of the electronic states", "method": {"name": "r²SCAN+rVV10, with Löwdin's projections of the states", "program": "our DFT code", "known_error": "In our tests on 61 crystals, our DFT code and VASP agreed within 0.05 eV on a centre and 1 point on a share nine times in ten, but another choice of orbitals often changes a share by 10 to 60% of itself, and typically moves a centre by 0.1 eV, or by 0.3 for an early metal's d and 0.7 for a metal's p."}, "notes": ["Our DFT code projects the states on free atoms' orbitals, made orthogonal by Löwdin's method, and our own script averages over energy, so counts and shares are approximate.", "A shell's centre is the mean energy of the middle 80% of its filled states, over all its element's atoms, and its marks are the means around their 10% and 90% points. Its count includes its share of the bonds, so a formally empty shell has one too.", "What a shell has below the lowest energy that is counted, as in the 2s bands of N, O and F, is left out, so its count can be short.", "Energies are from the valence-band top, and states are counted down to −12 eV. A shell may have gaps between its marks, so its centre is a mean and needn't be a level. Weight in a distant band can pull a mark far out, and the centre too.", "The shares of the highest filled and the lowest empty state are means over any states that are degenerate with them. Those within 0.3 eV can differ, since a flatter band nearby can outweigh that state.", "The rest of the states lies in shells that aren't named, such as most elements' outer s, or in no orbital, as between the atoms.", "The remaining notes are on the crystal's structure and ground state.", "In a crystal of molecules, the gap in r²SCAN+rVV10 was typically 35 to 45% narrower than by G₀W₀ in our tests."], "structure": {"cell": {"a": 5.21, "b": 6.717, "c": 8.084, "beta": 104.67}, "sites": [["C", "2a", 0, 0.1932, 0], ["C", "2a", 0.2057, 0.2288, 0.9004], ["C", "2a", 0.5251, 0.2353, 0.5475], ["C", "2a", 0.5801, 0.2722, 0.3755], ["H", "2a", 0.0588, 0.0699, 0.0898], ["H", "2a", 0.1426, 0.3463, 0.8054], ["H", "2a", 0.2352, 0.0934, 0.8328], ["H", "2a", 0.3136, 0.211, 0.5329], ["H", "2a", 0.3959, 0.2716, 0.9859], ["H", "2a", 0.4596, 0.3962, 0.31], ["H", "2a", 0.585, 0.364, 0.6312], ["H", "2a", 0.5283, 0.1407, 0.2933], ["H", "2a", 0.6352, 0.1054, 0.6091], ["H", "2a", 0.8092, 0.1523, 0.913], ["H", "2a", 0.8933, 0.3342, 0.2876], ["H", "2a", 0.9301, 0.481, 0.0242], ["O", "2a", 0.8565, 0.3148, 0.4006], ["O", "2a", 0.9677, 0.3625, 0.0994]], "relaxed_in": "r²SCAN+rVV10", "starting_structure": "a measured one from the Crystallography Open Database"}, "values": {"filled_shells": {"C 2p": {"electrons_per_atom": 3.1, "centre_eV": -3.97, "lower_mark_eV": -7.0, "upper_mark_eV": -1.8}, "H 1s": {"electrons_per_atom": 0.7, "centre_eV": -4.38, "lower_mark_eV": -9.3, "upper_mark_eV": -1.3}, "O 2p": {"electrons_per_atom": 4.8, "centre_eV": -3.08, "lower_mark_eV": -7.6, "upper_mark_eV": -0.2}}, "shares_within_0.3_eV_of_the_valence_band_top_percent": {"O 2p": 70, "H 1s": 16, "C 2p": 12, "the rest": 2}, "shares_within_0.3_eV_of_the_conduction_band_bottom_percent": {"H 1s": 42, "C 2p": 19, "O 2p": 2, "the rest": 37}, "shares_of_the_highest_filled_state_percent": {"O 2p": 70, "H 1s": 17, "C 2p": 12, "the rest": 2}, "shares_of_the_lowest_empty_state_percent": {"H 1s": 46, "C 2p": 18, "O 2p": 1, "the rest": 35}}, "ground_state": {"method": "r²SCAN+rVV10", "program": "our DFT code", "energy_above_hull_meV_per_atom": 95, "magnetic_order": "none"}, "notes_on_the_results": {"notes": ["The remaining notes are on the crystal's structure and ground state.", "Its volume ends 8% smaller than in the measured structure from which it began. The calculation leaves out thermal and zero-point expansion."]}, "run_times": {"this_property": ["Our DFT code, r²SCAN+rVV10 single point with density of states (36 atoms, 80 k-points, 693-point k-mesh for the density of states): 48 s on 16 vCPUs (AMD EPYC)."]}}